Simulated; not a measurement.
{"formula": "ScPdAg", "space_group": "Cmcm", "property": "relaxed structure and formation energy", "method": {"name": "r²SCAN", "program": "dft", "known_error": "On alloys and other crystals with few anions or none in our tests, it missed measured formation enthalpies by 0.05 eV per atom and volumes by 1.5% on average. Its competing phases and elements may have used any of our builds. Put on one zero, their energies agreed within 0.13 meV per atom in nine of ten, but about one magnetic run in fifty ended in another state."}, "notes": ["A learned potential took the relaxation's first steps, and DFT finished it. No distortion of lower symmetry was looked for, except any that an order of spins or orbitals brings, so the crystal may be unstable against one.", "The hull is built from a list of measured and predicted phases of these elements, in the same method. Most of those were relaxed by a learned potential and then loosely by DFT, which in a few left the potential's cell as it was.", "In our tests the cohesive energies of 22 transition metals missed by 0.4 eV per atom on average, and a compound carries its elements' errors in proportion.", "The states at the Fermi level are averaged over about 0.1 eV.", "The formation energy is relative to hcp Sc (ferromagnetic in r²SCAN, unlike the real metal; the moments lower that metal by about 40 meV per Sc atom), fcc Pd (ferromagnetic in r²SCAN, unlike the real metal; the moments lower that metal by about 10 meV per Pd atom) and fcc Ag.", "Our list of phases has no other structure of this formula, so none was compared."], "values": {"formation_energy_eV_per_atom": -0.547, "energy_above_hull_meV_per_atom": 66, "cohesive_energy_eV_per_atom": 4.21, "band_gap_eV": 0.0, "states_at_fermi_level_per_eV_per_atom": 0.46, "unenhanced_sommerfeld_coefficient_mJ_per_K2_per_mol_of_atoms": 1.08, "density_g_per_cm3": 8.13, "volume_Å3_per_atom": 17.64, "magnetic_order": "none", "dimensions_of_bonding": 3, "is_polar": false, "nearest_neighbours_Å": {"Sc–Pd": 2.7, "Pd–Ag": 2.9}, "neighbours": {"Sc": "4 Pd (2 at 2.70 and 2 at 2.76 Å), 6 Ag (4 at 2.92 and 2 at 3.07 Å) and 2 Sc at 3.47 Å", "Pd": "4 Sc (2 at 2.70 and 2 at 2.76 Å), 4 Pd at 2.89 Å and 4 Ag (2 at 2.90 and 2 at 3.09 Å) [cuboctahedron]", "Ag": "4 Pd (2 at 2.90 and 2 at 3.09 Å), 2 Ag at 2.91 Å and 6 Sc (4 at 2.92 and 2 at 3.07 Å) [cuboctahedron]"}, "lowest_mixture_of_other_formulas": [{"formula": "Sc3Pd4", "space_group": "R-3", "share_of_atoms": 0.583, "formation_energy_eV_per_atom": -0.918, "structure_is_by_analogy": true}, {"formula": "ScAg4", "space_group": "I4/m", "share_of_atoms": 0.417, "formation_energy_eV_per_atom": -0.187, "structure_is_from": "the Materials Project"}], "energy_above_that_mixture_meV_per_atom": 66}, "structure": {"cell": {"a": 3.916, "b": 12.696, "c": 4.259}, "sites": [["Sc", "4c", 0, 0.1079, 0.25], ["Pd", "4c", 0, 0.754, 0.25], ["Ag", "4c", 0, 0.4221, 0.25]], "relaxed_in": "r²SCAN", "before_relaxation": {"source": "a calculated one from the Alexandria database", "space_group": "Cmcm", "cell": {"a": 3.954, "b": 12.815, "c": 4.28}, "sites": [["Sc", "4c", 0, 0.1078, 0.25], ["Pd", "4c", 0, 0.7538, 0.25], ["Ag", "4c", 0, 0.4222, 0.25]]}}, "notes_on_the_results": {"notes": ["No lower state came from starting with parallel or opposed spins."]}, "run_times": {"relaxation_and_ground_state": ["The learned potential PET-MAD, first guess at the structure, which DFT may not use (6 atoms): 9 s on 4 vCPUs (AMD EPYC).", "r²SCAN single point, 9 runs: from 10 s (6 atoms, 288 k-points, light settings) to 41 s (12 atoms, 144 k-points, spin-polarised, light settings) on 4 vCPUs (Intel Xeon), summing to 3.0 min.", "r²SCAN single point, 2 runs (12 atoms, 144 k-points, spin-polarised, light settings): 14 to 20 s each on 16 vCPUs (Intel Xeon).", "r²SCAN relaxation (6 atoms, 400 k-points, 5 steps): 14 s on 4 vCPUs (Intel Xeon).", "r²SCAN single point with band energies (6 atoms, 400 k-points, bands at 316 k-points): 16 s on 16 vCPUs (Intel Xeon).", "Together these used 27 vCPU-minutes."]}}